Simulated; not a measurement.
{"material": "amorphous Ti₇₅La₂₅ oxide", "family": "optical oxide films and glasses", "design": {"base": "Ti", "second": "La", "second_percent": 25, "third": null, "third_percent": 0, "fourth": null, "fourth_percent": 0}, "nominal_atomic_percent": {"La": 8.7, "O": 65.22, "Ti": 26.09}, "method": "One cell of this glass, which learned potentials quenched from the melt and DFT then relaxed. One cell's values scatter about the glass's. Springs kept the hot anions from pairing. So fast a quench leaves more disorder than a real glass has, and the composition may really crystallise or unmix. VASP then calculated the cells in r²SCAN+rVV10 at one k-point, without spin. A cell counts as relaxed if no force is over 0.15 eV/Å. A learned potential proposes how the ions follow a strain or a field, and directions in which it slides are pinned. That can leave one cell's modulus a fifth too high. The moduli are Voigt's averages, an upper bound. Neighbours are counted within 1.32 times the cation's usual distance to its three nearest anions, and their means are over the cations. The mean bond length averages each kind of bond's median. The formation energy is from the elements' crystals and molecules, whose runs had their own cutoff and k-meshes, with no correction. The electrons' responses are plain r²SCAN's. The spectrum is of independent electrons on a finer mesh, with the empty bands raised by HSE06's shift. Tauc's line is fitted where α is 30,000 to 200,000 per cm, and no gap is given where it ends well below the cells' lowest transitions. The index is at 633 nm, from ε∞ in a finite field, with that spectrum's dispersion.", "check_against_measurements": {"summary": "Against measurements on dense films and bulk glasses of oxides and oxynitrides, this method's mean error, and its root-mean-square error in a change, were: density 1% low and 5% (45 cases); Young's modulus 18% low and 21% (29 cases); index 1% high and 3% (34 cases); dielectric constant κ 3% low and 37% (76 cases); Tauc gap 13% low and 23% (31 cases, and 1 with no value). Over amorphous materials of all sorts, they were 1% high and 2% for 50 bond lengths, and 1% high and 13% for 53 coordination numbers. No formation energy or thermal conductivity was compared.", "properties": {"density": {"bar": "met", "least_change_taken_as_resolved": "12%"}, "Young's modulus": {"bar": "missed, with an error in a change of 21% (23% among films), against a bar of 11% and 64% for predicting no change", "least_change_taken_as_resolved": "26%"}, "refractive index": {"bar": "missed, with an error in a change of 4.1% among films, against a bar of 3.5% and 19% for predicting no change", "least_change_taken_as_resolved": "7%"}, "dielectric constant κ": {"bar": "missed, with an error in a change of 37% (45% among films), against a bar of 15% and 90% for predicting no change", "least_change_taken_as_resolved": "57%"}, "Tauc gap": {"bar": "missed, with an error in a change of 23%, against a bar of 9% and 39% for predicting no change", "least_change_taken_as_resolved": "26%"}, "mean bond length": {"bar": "missed, with an error in a change of 2.7% among films, against a bar of 2% and 22% for predicting no change", "least_change_taken_as_resolved": "4%"}, "mean coordination number": {"bar": "missed, with an error in a change of 13% (15% among films), against a bar of 10% and 69% for predicting no change", "least_change_taken_as_resolved": "17%"}}}, "atoms_in_the_cell": {"La": 10, "O": 67, "Ti": 26}, "density_g_per_cm3": 4.849, "youngs_modulus_gpa": 105.117, "mean_coordination": 6.333, "mean_bond_length_angstrom": 2.142, "formation_energy_ev_per_atom": -3.488, "static_dielectric_constant": 26.463, "refractive_index": 2.301, "tauc_gap_ev": 4.235, "bulk_modulus_gpa": 104.621, "shear_modulus_gpa": 39.442, "electronic_dielectric_constant": 5.028, "hse06_gap_between_levels_at_gamma_ev": 4.322, "failures": [], "structure_from_the_learned_potential": {"cubic_cell_side_angstrom": 10.839, "positions_angstrom": {"La": [[7.498, 0.626, 0.137], [0.669, 1.14, 10.535], [4.265, 3.942, 5.845], [5.455, 8.818, 2.379], [6.894, 0.87, 4.368], [3.57, 3.644, 9.739], [4.991, 8.318, 6.15], [9.497, 3.356, 2.043], [7.212, 5.864, 4.047], [7.837, 6.37, 8.0]], "O": [[7.212, 0.123, 8.39], [7.995, 3.28, 4.336], [7.099, 7.405, 5.998], [5.154, 7.217, 0.366], [1.218, 7.435, 0.648], [0.938, 3.165, 1.091], [1.335, 2.613, 8.712], [10.246, 5.59, 0.742], [6.817, 9.24, 4.382], [10.154, 9.579, 4.149], [5.41, 10.336, 0.445], [7.208, 6.986, 1.825], [5.415, 2.778, 4.094], [3.285, 6.436, 5.555], [1.551, 0.121, 4.284], [3.971, 2.212, 7.758], [9.7, 7.485, 9.632], [0.87, 5.636, 6.151], [10.059, 10.256, 8.421], [8.189, 3.97, 8.16], [1.037, 7.178, 8.526], [9.068, 5.088, 5.923], [2.824, 1.859, 5.437], [0.48, 10.077, 1.558], [1.049, 7.337, 3.868], [2.176, 10.817, 7.62], [9.038, 2.159, 6.713], [10.567, 4.743, 8.854], [10.197, 5.293, 3.316], [5.742, 4.729, 9.767], [3.17, 8.068, 7.579], [7.361, 8.799, 10.635], [3.374, 2.452, 2.093], [3.232, 1.384, 10.511], [1.108, 3.305, 3.803], [3.43, 8.407, 10.299], [5.916, 7.74, 8.506], [5.76, 1.932, 1.478], [7.992, 3.077, 0.223], [4.226, 4.973, 0.979], [3.677, 4.62, 3.597], [8.425, 10.494, 6.015], [0.755, 8.699, 6.396], [7.734, 5.907, 10.463], [6.506, 4.541, 2.142], [3.121, 4.978, 7.743], [10.05, 1.393, 3.698], [6.44, 2.095, 6.558], [2.147, 5.507, 10.26], [8.008, 10.558, 2.4], [9.663, 1.158, 1.105], [9.127, 7.309, 4.422], [4.654, 10.091, 8.697], [6.408, 4.787, 6.169], [9.227, 8.016, 7.039], [4.755, 0.185, 3.384], [1.958, 5.637, 2.165], [9.641, 1.843, 9.104], [5.046, 6.962, 3.852], [3.142, 9.167, 4.754], [6.046, 2.088, 9.342], [4.903, 0.034, 6.08], [0.541, 2.242, 6.446], [3.075, 10.294, 1.628], [1.445, 9.813, 9.934], [3.284, 7.711, 2.156], [9.701, 7.967, 1.745]], "Ti": [[2.931, 9.425, 8.734], [8.795, 0.477, 7.591], [3.167, 6.559, 0.632], [5.495, 8.703, 9.913], [0.331, 6.035, 9.937], [10.362, 6.023, 4.994], [3.22, 6.457, 3.672], [2.202, 6.388, 7.157], [10.287, 3.071, 8.004], [8.321, 8.707, 5.315], [8.479, 7.474, 0.436], [2.215, 1.685, 7.297], [10.536, 8.515, 8.104], [1.046, 9.071, 4.712], [5.061, 3.348, 2.482], [5.568, 1.032, 7.729], [3.544, 0.129, 4.71], [0.116, 6.685, 2.097], [7.127, 3.544, 9.596], [9.815, 10.672, 2.608], [1.878, 9.193, 0.787], [4.145, 0.832, 1.092], [2.079, 3.764, 2.353], [0.774, 1.764, 4.677], [7.844, 3.546, 6.109], [6.175, 5.684, 0.674]]}}, "structure_relaxed_by_dft": {"cubic_cell_side_angstrom": 10.827, "positions_angstrom": {"La": [[7.483, 0.631, 0.146], [0.668, 1.122, 10.495], [4.263, 3.922, 5.829], [5.457, 8.812, 2.384], [6.88, 0.868, 4.367], [3.578, 3.628, 9.732], [4.996, 8.312, 6.135], [9.494, 3.329, 2.06], [7.216, 5.85, 4.048], [7.828, 6.36, 7.984]], "O": [[7.202, 0.147, 8.414], [7.996, 3.275, 4.326], [7.104, 7.401, 5.993], [5.154, 7.216, 0.358], [1.215, 7.42, 0.649], [0.937, 3.156, 1.072], [1.334, 2.626, 8.697], [10.217, 5.602, 0.75], [6.813, 9.215, 4.363], [10.124, 9.565, 4.164], [5.393, 10.32, 0.43], [7.205, 6.977, 1.82], [5.413, 2.772, 4.083], [3.276, 6.42, 5.547], [1.542, 0.115, 4.28], [3.964, 2.206, 7.745], [9.704, 7.501, 9.633], [0.853, 5.635, 6.18], [10.028, 10.247, 8.423], [8.176, 3.96, 8.145], [1.038, 7.17, 8.512], [9.056, 5.075, 5.918], [2.81, 1.854, 5.422], [0.488, 10.045, 1.58], [1.034, 7.322, 3.876], [2.162, 10.805, 7.629], [9.032, 2.157, 6.693], [10.547, 4.75, 8.858], [10.173, 5.288, 3.315], [5.754, 4.734, 9.765], [3.175, 8.046, 7.576], [7.357, 8.806, 10.625], [3.37, 2.461, 2.068], [3.222, 1.367, 10.5], [1.087, 3.298, 3.781], [3.424, 8.392, 10.285], [5.913, 7.74, 8.488], [5.752, 1.936, 1.466], [7.984, 3.078, 0.231], [4.225, 4.968, 0.982], [3.677, 4.617, 3.583], [8.384, 10.476, 6.024], [0.768, 8.726, 6.393], [7.74, 5.918, 10.448], [6.506, 4.535, 2.131], [3.131, 4.952, 7.735], [10.036, 1.37, 3.691], [6.438, 2.085, 6.561], [2.159, 5.512, 10.237], [7.978, 10.553, 2.399], [9.659, 1.129, 1.099], [9.117, 7.29, 4.409], [4.647, 10.093, 8.672], [6.394, 4.782, 6.165], [9.253, 7.977, 7.016], [4.754, 0.19, 3.364], [1.952, 5.634, 2.156], [9.621, 1.85, 9.088], [5.047, 6.944, 3.85], [3.146, 9.152, 4.723], [5.997, 2.099, 9.345], [4.896, 0.037, 6.057], [0.535, 2.243, 6.436], [3.066, 10.283, 1.636], [1.43, 9.777, 9.923], [3.279, 7.703, 2.147], [9.692, 7.979, 1.753]], "Ti": [[2.926, 9.404, 8.727], [8.781, 0.489, 7.591], [3.172, 6.546, 0.623], [5.497, 8.701, 9.902], [0.331, 6.05, 9.932], [10.354, 6.019, 4.998], [3.226, 6.451, 3.67], [2.222, 6.368, 7.154], [10.273, 3.083, 7.992], [8.324, 8.701, 5.3], [8.476, 7.478, 0.44], [2.21, 1.684, 7.289], [10.528, 8.505, 8.107], [1.043, 9.065, 4.703], [5.059, 3.353, 2.471], [5.553, 1.027, 7.742], [3.54, 0.127, 4.695], [0.108, 6.676, 2.103], [7.119, 3.53, 9.586], [9.792, 10.642, 2.593], [1.878, 9.174, 0.794], [4.139, 0.824, 1.096], [2.072, 3.76, 2.334], [0.762, 1.76, 4.668], [7.826, 3.539, 6.101], [6.183, 5.685, 0.669]]}}, "run_times": ["melt and quench on the learned potential PET-MAD-S 1.6 (with VASP's single points, to correct its pressure), 6 runs (98 to 103 atoms): 4,573 to 11,417 s each on 4 vCPUs (AMD EPYC, Intel Xeon).", "r²SCAN+rVV10 relaxation in VASP, 6 runs (98 to 103 atoms): 588 to 1,511 s each on 16 vCPUs (AMD EPYC).", "r²SCAN response to a field in VASP, 4 runs (98 to 103 atoms): 1,563 to 3,011 s each on 16 vCPUs (AMD EPYC, Intel Xeon).", "r²SCAN+rVV10 force constants in VASP, 4 runs (98 to 103 atoms): 1,050 to 1,510 s each on 16 vCPUs (AMD EPYC, Intel Xeon).", "r²SCAN+rVV10 elastic constants in VASP, 5 runs (98 to 103 atoms): 1,342 to 2,448 s each on 16 vCPUs (AMD EPYC, Intel Xeon).", "HSE06 levels in VASP, 4 runs (98 to 103 atoms): 226 to 562 s each on 16 vCPUs (AMD EPYC, Intel Xeon).", "r²SCAN optical spectrum in VASP, 4 runs (98 to 103 atoms): 1,031 to 1,670 s each on 16 vCPUs (AMD EPYC).", "r²SCAN+rVV10 elastic constants in VASP, with no result: 3,242 s on 16 vCPUs (AMD EPYC)."]}